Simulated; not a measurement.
{"formula": "MgCdZn2O4", "space_group": "I-42m", "property": "shifts of the vibrations at Γ with pressure", "method": {"name": "harmonic modes at Γ, from force constants by perturbation theory in r²SCAN, in cells with 2% less and more volume, with the shape and atoms relaxed", "program": "The DFT code, with our own scripts for the modes and their slopes", "known_error": "In our tests on 14 insulators without moments, half of 62 measured slopes, all under 10 cm⁻¹ per GPa, were met within 0.4, and nine in ten within 1.1."}, "notes": ["A Grüneisen parameter is −d ln ν/d ln V, and a slope is that times the frequency over the bulk modulus, both at zero pressure and 0 K.", "In our tests, two codes' Grüneisen parameters differed by up to 0.15 for lines above 170 cm⁻¹, and mostly by up to 0.4 for those from 90 to 150, and none under 90 was compared. For a line near 90 cm⁻¹ that pressure softens fast, they were −5.9 and −4.4.", "Polar modes are taken at their transverse frequencies.", "The remaining notes are on the crystal's structure and ground state.", "The gap of an oxide of Zn, Cd, In or tetravalent Sn in r²SCAN is often half the real one."], "structure": {"cell": {"a": 4.715, "c": 9.195}, "sites": [["Mg", "2a", 0, 0, 0], ["Cd", "2b", 0, 0, 0.5], ["Zn", "4d", 0, 0.5, 0.25], ["O", "8i", 0.2293, 0.2293, 0.1334]], "relaxed_in": "r²SCAN", "starting_structure": "a calculated one from the Alexandria database"}, "values": {"highest_mode_slope_cm-1_per_GPa": 7.8, "highest_mode_gruneisen_parameter": 1.85, "least_gruneisen_parameter_of_modes_from_50_cm-1": -0.9, "modes": [{"frequency_cm-1": 112, "symmetry": "E", "allowed_in": "Raman and infrared", "gruneisen_parameter": -0.9, "slope_cm-1_per_GPa": -0.8, "kinetic_energy_and_motion": "Cd 50%, Zn 40%"}, {"frequency_cm-1": 137, "symmetry": "B2", "allowed_in": "Raman and infrared", "gruneisen_parameter": 0.0, "slope_cm-1_per_GPa": 0.0, "kinetic_energy_and_motion": "Cd 60%, Zn 16%"}, {"frequency_cm-1": 143, "symmetry": "B1", "allowed_in": "Raman", "gruneisen_parameter": -0.2, "slope_cm-1_per_GPa": -0.3, "kinetic_energy_and_motion": "Zn 95%"}, {"frequency_cm-1": 190, "symmetry": "E", "allowed_in": "Raman and infrared", "gruneisen_parameter": 0.25, "slope_cm-1_per_GPa": 0.4, "kinetic_energy_and_motion": "Zn 81%"}, {"frequency_cm-1": 284, "symmetry": "E", "allowed_in": "Raman and infrared", "gruneisen_parameter": 1.14, "slope_cm-1_per_GPa": 2.5, "kinetic_energy_and_motion": "Mg 42%, Zn 25%, O 23%"}, {"frequency_cm-1": 300, "symmetry": "B2", "allowed_in": "Raman and infrared", "gruneisen_parameter": 1.01, "slope_cm-1_per_GPa": 2.3, "kinetic_energy_and_motion": "Zn 44%, Mg 28%, O 27%"}, {"frequency_cm-1": 406, "symmetry": "E", "allowed_in": "Raman and infrared", "gruneisen_parameter": 1.65, "slope_cm-1_per_GPa": 5.1, "kinetic_energy_and_motion": "O 80%; stretches Zn–O"}, {"frequency_cm-1": 413, "symmetry": "B2", "allowed_in": "Raman and infrared", "gruneisen_parameter": 1.09, "slope_cm-1_per_GPa": 3.4, "kinetic_energy_and_motion": "O 73%, Mg 22%"}, {"frequency_cm-1": 434, "symmetry": "E", "allowed_in": "Raman and infrared", "gruneisen_parameter": 1.73, "slope_cm-1_per_GPa": 5.8, "kinetic_energy_and_motion": "O 90%; stretches Zn–O"}, {"frequency_cm-1": 462, "symmetry": "B1", "allowed_in": "Raman", "gruneisen_parameter": 1.73, "slope_cm-1_per_GPa": 6.1, "kinetic_energy_and_motion": "O 95%; stretches Zn–O"}, {"frequency_cm-1": 487, "symmetry": "A1", "allowed_in": "Raman", "gruneisen_parameter": 1.09, "slope_cm-1_per_GPa": 4.1, "kinetic_energy_and_motion": "O 100%"}, {"frequency_cm-1": 505, "symmetry": "A2", "allowed_in": "neither Raman nor infrared", "gruneisen_parameter": 1.49, "slope_cm-1_per_GPa": 5.8, "kinetic_energy_and_motion": "O 100%; stretches Zn–O"}, {"frequency_cm-1": 525, "symmetry": "A1", "allowed_in": "Raman", "gruneisen_parameter": 1.29, "slope_cm-1_per_GPa": 5.2, "kinetic_energy_and_motion": "O 100%; stretches Mg–O and Zn–O"}, {"frequency_cm-1": 528, "symmetry": "E", "allowed_in": "Raman and infrared", "gruneisen_parameter": 1.97, "slope_cm-1_per_GPa": 8.0, "kinetic_energy_and_motion": "O 68%, Mg 31%; stretches Mg–O"}, {"frequency_cm-1": 553, "symmetry": "B2", "allowed_in": "Raman and infrared", "gruneisen_parameter": 1.85, "slope_cm-1_per_GPa": 7.8, "kinetic_energy_and_motion": "O 69%, Mg 31%; stretches Mg–O"}], "bulk_modulus_GPa": 131, "percent_change_of_axes_for_1_percent_of_volume": {"a": 0.27, "c": 0.47}}, "ground_state": {"method": "r²SCAN", "program": "dft", "energy_above_hull_meV_per_atom": 72, "magnetic_order": "none"}, "notes_on_the_results": {"notes": ["A separate calculation of its harmonic spectrum, by frozen waves, found no imaginary mode at its own wavevectors."]}, "run_times": {"this_property": ["r²SCAN relaxation in a fixed cell, 7 runs (8 atoms, 400 k-points): from 12 s (1 step) to 22 s (3 steps) on 4 vCPUs, summing to 1.7 min.", "r²SCAN DFPT Γ-point phonons with their ground state, 3 runs (8 atoms, 245 k-points): 12 to 19 s each on 16 vCPUs (AMD EPYC), summing to 45 s.", "Together these used 19 vCPU-minutes."]}}